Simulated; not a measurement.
{"formula": "Mg2CrH6", "space_group": "Fm-3m", "property": "electric field gradients and quadrupole couplings", "method": {"name": "r²SCAN", "program": "dft", "known_error": "In our tests on 74 crystals, none a known magnet or with a U, 83 quadrupole couplings lay typically 10% from the measured ones, but small ones can be far off, and in four salts with nearly degenerate d orbitals Fe's Mössbauer splittings were mostly 1.6 to 3 times too large."}, "notes": ["The gradients are for atoms at rest. Vzz is the tensor's principal value of largest size. A coupling is the size of eQVzz/h, for the isotope's tabulated quadrupole moment Q (Stone, IAEA, INDC(NDS)-0833, 2021).", "The gradients are those of the magnetic state, whose order, uneven filling of the orbitals or slight distortion can give a site a gradient or an asymmetry that the structure's symmetry forbids. Where it makes a site's atoms differ, the largest is given. An NQR line leaves out the hyperfine field of that order, which would split it.", "Our tests had no ²H.", "The remaining notes are on the crystal's structure and ground state.", "r²SCAN can give a metal moments that are too large, or that the real one lacks, and can choose the wrong order."], "structure": {"cell": {"a": 6.611}, "sites": [["Mg", "8c", 0.25, 0.25, 0.25], ["Cr", "4a", 0, 0, 0], ["H", "24e", 0.2512, 0, 0]], "relaxed_in": "r²SCAN", "starting_structure": "a calculated one from the Alexandria database"}, "values": {"sites": {"Mg": {"Vzz_1e21_V_per_m2": 0.0}, "Cr": {"Vzz_1e21_V_per_m2": 0.0}, "H": {"Vzz_1e21_V_per_m2": 0.75, "asymmetry": 0.0, "Vzz_axis": "along ⟨100⟩ (towards a neighbouring Cr)", "isotope": "2H", "quadrupole_coupling_size_MHz": 0.052, "highest_NQR_line_MHz": 0.039}}}, "ground_state": {"method": "r²SCAN", "program": "dft", "energy_above_hull_meV_per_atom": 55, "magnetic_order": "ferromagnetic"}, "notes_on_the_results": {"notes": ["Among the atoms of H, Vzz lies along 3 different directions."]}, "run_times": {"this_property": ["r²SCAN single point with electric field gradients (9 atoms, 5,488 k-points, spin-polarised): 13 s on 16 vCPUs (Intel Xeon).", "r²SCAN single point with electric field gradients (9 atoms, 14×14×14 k-mesh, spin-polarised): 9 s on 4 vCPUs (AMD EPYC).", "Together these used 4.1 vCPU-minutes."]}}